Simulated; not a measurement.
{"formula": "CsKB2Br8", "space_group": "P-3", "property": "refractive index and optical absorption", "method": {"name": "r²SCAN+rVV10 by independent particles, moved to HSE06's gap, without excitons, local fields, phonons or spin–orbit coupling", "program": "dft", "known_error": "In our tests on 54 crystals with direct gaps over 1.2 eV, it missed the refractive index measured below the gap by 3% on average, while Abbe numbers were about a quarter too high, and absorption near the edge was often only half the measured."}, "notes": ["The onsets rest on HSE06's gap, which is too narrow in such halides, and leave out excitons, which lower a real edge and so take back part of that error. In our tests on five, that gap lay from 1.5 eV under the measured edge of absorption to 0.3 above it.", "The remaining notes are on the crystal's structure and ground state.", "The gap of a halide in r²SCAN+rVV10 is typically 25 to 35% too narrow, by our tests."], "caution": "Some of these results are doubtful; see the notes after them.", "structure": {"cell": {"a": 6.569, "c": 10.022}, "sites": [["Cs", "1a", 0, 0, 0], ["K", "1b", 0, 0, 0.5], ["B", "2d", "1/3", "2/3", 0.2299], ["Br", "2d", "1/3", "2/3", 0.0289], ["Br", "6g", 0.0213, 0.4, 0.296]], "relaxed_in": "r²SCAN+rVV10", "starting_structure": "a calculated one from the Alexandria database"}, "values": {"refractive_index_at_long_wavelengths": 1.76, "electronic_permittivity": 3.11, "refractive_index_at_589_nm": 1.79, "refractive_index_at_589_nm_by_polarisation": {"across c": 1.8, "along c": 1.78}, "birefringence_at_long_wavelengths": 0.015, "birefringence_at_589_nm": 0.016, "abbe_number": 39, "onset_of_direct_absorption_at_1_per_μm_eV": 6.21, "onset_above_band_gap_eV": 0.15, "onset_of_direct_absorption_at_10_per_μm_eV": 6.34, "direct_absorption_at_589_nm_per_μm": 0, "efficiency_of_an_ideal_solar_cell_0.5_μm_thick_by_direct_absorption_percent": 0.0}, "ground_state": {"method": "r²SCAN+rVV10", "program": "dft", "energy_above_hull_meV_per_atom": 9, "magnetic_order": "none"}, "notes_on_the_results": {"notes": ["Every transition is moved up by 0.73 eV, which makes the least direct gap 6.06 eV, as in HSE06. That is also its band gap.", "The transition across r²SCAN+rVV10's least direct gap, at Γ, is weak: its Kane energy 2|p|²/m is 0.07 eV, as a mean over polarisations (0.11 across c and 0.00 along c). That is summed over the 2 transitions within about 0.03 eV of the lowest. The first transition at that point whose mean Kane energy is 1 eV or more lies 0.21 eV higher.", "Up to 13 eV, the mean ε₂, smoothed by 0.1 eV, has peaks of 4.3 at 7.5 eV, 4.7 at 8.6 eV, 5.6 at 9.6 eV and 4.5 at 10.6 eV.", "Spin–orbit coupling, which is left out, narrows the least direct gap by 0.14 eV, and may move the onsets by as much."]}, "run_times": {"this_property": ["HSE06 single point with band energies (12 atoms, 18 k-points, bands at 5 k-points): 12 s on 16 vCPUs (Intel Xeon).", "r²SCAN+rVV10 single point with independent-particle optics (12 atoms, 48 k-points, 106 bands, k·p interpolation between the k-points): 35 s on 4 vCPUs (Intel Xeon).", "r²SCAN+rVV10 single point with independent-particle optics (12 atoms, 48 k-points, 1 k-point for the optics, 36 empty bands): 22 s on 4 vCPUs (Intel Xeon).", "Together these used 7.0 vCPU-minutes."]}}